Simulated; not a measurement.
{"formula": "CsTl2MoBr6", "space_group": "P2_1/c", "property": "electric field gradients and quadrupole couplings", "method": {"name": "r²SCAN+U+rVV10 (U = 2.7 eV on Mo)", "program": "dft", "known_error": "In our tests on 74 crystals, none a known magnet or with a U, 83 quadrupole couplings lay typically 10% from the measured ones, but small ones can be far off, and in four salts with nearly degenerate d orbitals Fe's Mössbauer splittings were mostly 1.6 to 3 times too large."}, "notes": ["The gradients are for atoms at rest. Vzz is the tensor's principal value of largest size. A coupling is the size of eQVzz/h, for the isotope's tabulated quadrupole moment Q (Stone, IAEA, INDC(NDS)-0833, 2021). A site's number counts its element's sites in the structure's order.", "Spin–orbit coupling is left out, which can move the gradients at and beside Tl. In our tests it moved some heavy elements' by next to nothing, and Bi's in Bi₂Se₃ by over half.", "We haven't compared a gradient at Tl with measurement, so the known error doesn't cover it.", "The gradients are those of the magnetic state, whose order, uneven filling of the orbitals or slight distortion can give a site a gradient or an asymmetry that the structure's symmetry forbids. Where it makes a site's atoms differ, the largest is given. An NQR line leaves out the hyperfine field of that order, which would split it.", "The remaining notes are on the crystal's structure and ground state.", "r²SCAN+U+rVV10 can choose the wrong magnetic order, or give one to a crystal that really has none."], "caution": "Some of these results are doubtful; see the notes after them.", "values": {"sites": {"Cs": {"Vzz_1e21_V_per_m2": -6.85, "asymmetry": 0.88, "isotope": "133Cs", "quadrupole_coupling_size_MHz": 0.568, "highest_NQR_line_MHz": 0.112}, "Tl": {"Vzz_1e21_V_per_m2": 4.21, "asymmetry": 0.77}, "Mo": {"Vzz_1e21_V_per_m2": -0.93, "asymmetry": 0.37, "isotope": "95Mo", "quadrupole_coupling_size_MHz": 0.496, "highest_NQR_line_MHz": 0.145}, "Br1": {"Vzz_1e21_V_per_m2": 18.9, "asymmetry": 0.27, "Vzz_axis": "towards a neighbouring Mo", "isotope": "79Br", "quadrupole_coupling_size_MHz": 141, "highest_NQR_line_MHz": 71.3}, "Br2": {"Vzz_1e21_V_per_m2": 23.4, "asymmetry": 0.33, "Vzz_axis": "towards a neighbouring Mo", "isotope": "79Br", "quadrupole_coupling_size_MHz": 174, "highest_NQR_line_MHz": 88.8}, "Br3": {"Vzz_1e21_V_per_m2": 18.9, "asymmetry": 0.67, "Vzz_axis": "towards a neighbouring Mo", "isotope": "79Br", "quadrupole_coupling_size_MHz": 141, "highest_NQR_line_MHz": 75.5}}}, "structure": {"cell": {"a": 7.359, "b": 8.931, "c": 12.223, "beta": 120.07}, "sites": [["Cs", "2a", 0, 0, 0], ["Tl", "4e", 0.2028, 0.0732, 0.7416], ["Mo", "2d", 0.5, 0, 0.5], ["Br", "4e", 0.1678, 0.1467, 0.4682], ["Br", "4e", 0.2615, 0.7348, 0.8865], ["Br", "4e", 0.4463, 0.1075, 0.2861]], "relaxed_in": "r²SCAN+U+rVV10 (U = 2.7 eV on Mo)", "starting_structure": "a calculated one from the Alexandria database"}, "ground_state": {"method": "r²SCAN+U+rVV10", "program": "dft", "energy_above_hull_meV_per_atom": 41, "magnetic_order": "ferromagnetic", "kind_of_order_is_decided_in_this_method": false}, "notes_on_the_results": {"notes": ["By Löwdin's projections, Br1's p orbital along the axis of Vzz holds 1.68 electrons, and the two across it 1.84 each on average; Br2's p orbital along the axis of Vzz holds 1.67 electrons, and the two across it 1.87 each on average; Br3's p orbital along the axis of Vzz holds 1.69 electrons, and the two across it 1.84 each on average. These counts move charge from anions to cations, so they compare only between sites with like neighbours, and to about 0.03 electron. In our tests such counts followed large changes of a gradient, but not always those of about 10%.", "Where the asymmetry is near 1, Vzz's sign and axis say little.", "The remaining notes are on the crystal's structure and ground state.", "The magnetic order is undecided, since the lowest states are too close to rank with confidence. The spins lie 7.4 Å or more apart and hardly couple, so they would be paramagnetic at all but the lowest temperatures.", "The gap depends on the order: in r²SCAN+U+rVV10 and on the same k-points, another state, with opposed spins and no net moment, has a gap that is 0.26 eV wider.", "The gap in r²SCAN+U+rVV10 may be too narrow, but a U on Mo or W can also open a gap in a crystal that is really a metal."]}, "run_times": {"this_property": ["r²SCAN+U+rVV10 single point with electric field gradients (20 atoms, 128 k-points, spin-polarised): 99 s on 16 vCPUs (Intel Xeon).", "r²SCAN+U+rVV10 single point (20 atoms, 128 k-points, spin-polarised): 2.8 min on 16 vCPUs (Intel Xeon).", "Together these used 71 vCPU-minutes."]}}